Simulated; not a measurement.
{"formula": "BaMn2P2", "space_group": "I4/mmm", "property": "refractive index and optical absorption", "method": {"name": "r²SCAN by independent particles, moved to HSE06's gap, without excitons, local fields, phonons or spin–orbit coupling", "program": "dft", "known_error": "We have no test on magnets, and in our tests on 54 other crystals with direct gaps over 1.2 eV, it missed the refractive index measured below the gap by 3% on average."}, "notes": ["HSE06 can hold up moments and open a false gap in a compound that is really a metal, as many with one d electron or a mixed valence are.", "The onsets share the error of HSE06's gap. In our tests on 44 magnetic insulators of 3d metals, HSE06 missed the measured gap, mostly an edge of absorption, by 0.7 eV on average, and was usually too wide.", "Coordinates of k are in the reciprocal axes of the conventional cell.", "The remaining notes are on the crystal's structure and ground state.", "r²SCAN can choose the wrong magnetic order, or give one to a crystal that really has none."], "caution": "Some of these results are doubtful; see the notes after them.", "values": {"refractive_index_at_long_wavelengths": 3.32, "electronic_permittivity": 11.0, "refractive_index_at_589_nm": 3.69, "refractive_index_at_589_nm_by_polarisation": {"across c": 3.64, "along c": 3.79}, "birefringence_at_long_wavelengths": 0.179, "birefringence_at_589_nm": 0.15, "abbe_number": null, "onset_of_direct_absorption_at_1_per_μm_eV": 1.22, "onset_above_band_gap_eV": 0.19, "onset_of_direct_absorption_at_10_per_μm_eV": 1.91, "direct_absorption_at_589_nm_per_μm": 19, "efficiency_of_an_ideal_solar_cell_0.5_μm_thick_by_direct_absorption_percent": 26.1}, "structure": {"cell": {"a": 4.036, "c": 13.072}, "sites": [["Ba", "2a", 0, 0, 0], ["Mn", "4d", 0, 0.5, 0.25], ["P", "4e", 0, 0, 0.3545]], "relaxed_in": "r²SCAN", "starting_structure": "a calculated one from the Materials Project"}, "ground_state": {"method": "r²SCAN", "program": "dft", "energy_above_hull_meV_per_atom": 0, "magnetic_order": "antiferromagnetic"}, "notes_on_the_results": {"notes": ["Every transition is moved up by 0.63 eV, which makes the least direct gap 1.22 eV, as in HSE06. The band gap in HSE06 is 1.03 eV, and without phonons nothing is absorbed between the two.", "The transition across r²SCAN's least direct gap, at a point near k = (0, 0, 0.6), is allowed: its Kane energy 2|p|²/m is 1.3 eV, as a mean over polarisations (2.0 across c and 0.00 along c). That is summed over the 2 transitions within about 0.03 eV of the lowest.", "Some polarisation reaches 1 per μm at 1.22 eV, and at 1.35 eV all of them do, a spread of 0.12 eV. By axis, it is first reached at 1.22 eV across c and 1.35 eV along c.", "Up to 8 eV, the mean ε₂, smoothed, has peaks of 13 at 2.9 eV, 8.7 at 5.2 eV and 8.9 at 5.9 eV.", "Light of 589 nm lies above the direct gap, so the index there is the real part of a complex one, which we haven't tested and which can change fast with the wavelength. The mean index doesn't rise from 656 nm to 486, where it is 3.86 and 3.74, so it has no Abbe number.", "Sunlight (AM1.5G) offers 46.7 mA/cm² above the band gap of 1.03 eV, of which a film 500 nm thick on a mirror, with no reflection at its front, absorbs 38.7. With only the radiative loss of a perfect absorber with that gap, a film's efficiency would be 26.1%. That is as uncertain as the absorption near the edge.", "The shift exceeds the gap that it corrects, so the strength of the absorption near the edge is uncertain. Where that absorption is strong, the index is uncertain too, even at long wavelengths. In a magnet one shift for all transitions is crude, and those within an ion's own shell, which colour many such crystals, are missing.", "The remaining notes are on the crystal's structure and ground state.", "Without a U, the gap in r²SCAN of a compound with moments on an open d shell can be several times too narrow."]}, "run_times": {"this_property": ["HSE06 single point with band energies (5 atoms, 75 k-points, bands at 4 k-points, spin-polarised): 73 s on 16 vCPUs (Intel Xeon).", "r²SCAN single point with independent-particle optics, 2 runs (5 atoms, 400 k-points, spin-polarised): 73 s (1 k-point for the optics, 23 empty bands) and 7.1 min (36 empty bands) on 4 vCPUs.", "Together these used 53 vCPU-minutes."]}}